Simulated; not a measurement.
{"formula": "K6Si2OS6", "space_group": "P2_1/c", "property": "surface energy and band edges", "of": {"face": "(0 1 0)", "termination": "K, with S at 0.44 Å and K at 0.57 Å beneath it as cut"}, "method": {"name": "r²SCAN+rVV10 on a slab, with HSE06 for the band edges that are marked so", "program": "dft", "known_error": "In our tests on ten faces, ionisation energies were on average 0.4 eV off in HSE06 and 0.8 in r²SCAN, and up to 1.1 and 1.7 too low (MgO), and seven faces' affinities 0.3 and 0.4 eV off on average, and up to 0.9 and 1.2; the surface energy is untested."}, "notes": ["The cut breaks 18.0 K–S (3.11 to 3.44 Å) and 3.0 K–O (3.58 Å) bonds per nm², for the two new faces together.", "The slab is bare and stoichiometric. A learned potential (PET-OMat) chose its cut and starting positions, from which r²SCAN+rVV10 relaxed it, with its middle held. A reconstruction may have been missed.", "The remaining notes are on the crystal's structure and ground state.", "The gap in r²SCAN+rVV10 is typically 20 to 30% too narrow, by our tests."], "caution": "Some of these results are doubtful; see the notes after them.", "structure": {"cell": {"a": 8.623, "b": 11.625, "c": 8.285, "beta": 111.44}, "sites": [["K", "4e", 0.0494, 0.2195, 0.6916], ["K", "4e", 0.2692, 0.5629, 0.2821], ["K", "4e", 0.4954, 0.1707, 0.4892], ["Si", "4e", 0.1851, 0.5106, 0.6508], ["O", "2a", 0, 0, 0], ["S", "4e", 0.1623, 0.0237, 0.3925], ["S", "4e", 0.259, 0.682, 0.6312], ["S", "4e", 0.3313, 0.1161, 0.0885]], "relaxed_in": "r²SCAN+rVV10", "starting_structure": "a calculated one from the Materials Project", "slab": {"atoms": 60, "thickness_A": 23.2, "surface_cell": {"a": 8.28, "b": 8.62, "gamma": 111.4}}}, "values": {"surface_energy_J_per_m2": 0.35, "ionisation_energy_eV": 3.87, "electron_affinity_eV": 0.02, "ionisation_energy_hse06_eV": 4.27, "electron_affinity_hse06_eV": -0.18, "tensile_surface_stress_averaged_over_directions_N_per_m": 0.2, "outer_atoms_move_out_from_slab_middle_A": {"K": -0.07}}, "ground_state": {"method": "r²SCAN+rVV10", "program": "dft", "energy_above_hull_meV_per_atom": 0, "magnetic_order": "none"}, "notes_on_the_results": {"notes": ["Relaxing moves K atoms by up to 1.1 Å, so the values are of a face that has rearranged, and may no longer end as it was cut.", "The slab's lowest empty level lies 0.6 eV below the crystal's conduction band. It isn't counted as a state of the face, since it is bound by under 0.7 eV, if at all, and so probably spreads into the vacuum."]}, "run_times": {"this_property": ["The learned potential PET-OMat, first guess at the structure, which DFT may not use (30 atoms): 13 s on 4 vCPUs (AMD EPYC).", "The learned potential PET-OMat, screening and relaxations of candidate slabs, 3 runs (at most 128 atoms): from 3.4 min (1 face) to 16 min (14 faces) on 16 vCPUs, summing to 24 min.", "r²SCAN+rVV10 relaxation in a fixed cell, 10 runs (4 k-points, cell with vacuum): from 17 s (30 atoms, 6 steps) to 1.8 min (90 atoms, 9 steps) on 16 vCPUs (AMD EPYC), summing to 10 min.", "r²SCAN+rVV10 single point, 14 runs: from 9 s (30 atoms, 18 k-points) to 54 s (90 atoms, 6 k-points, cell with vacuum) on 16 vCPUs (AMD EPYC), summing to 6.9 min.", "r²SCAN+rVV10 single point (30 atoms, 4 k-points, cell with vacuum): 33 s on 4 vCPUs (AMD EPYC).", "r²SCAN+rVV10 single point with band energies, 6 runs: from 7 s (30 atoms, 12 k-points, bands at 1 k-point) to 2.2 min (90 atoms, 6 k-points, bands at 14 k-points, cell with vacuum) on 16 vCPUs (AMD EPYC), summing to 8.2 min.", "r²SCAN+rVV10 single point with band energies (30 atoms, 8 k-points, bands at 1 k-point): 25 s on 4 vCPUs (AMD EPYC).", "HSE06 single point (30 atoms, 8 k-points): 20 s on 32 vCPUs (AMD EPYC).", "HSE06 single point, 2 runs (cell with vacuum): 35 s (30 atoms, 4 k-points) and 92 s (60 atoms, 2 k-points) on 16 vCPUs (AMD EPYC).", "Together these used 14 vCPU-hours.", "These runs were for 5 cuts of its faces together."]}}